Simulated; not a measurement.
{"formula": "Ag2GaAlO4", "space_group": "P-3m1", "property": "point defect", "of": {"defect": "Si on Al's site"}, "method": {"name": "r²SCAN supercell at one k-point, searched from several starting structures in PBEsol, relaxed in VASP, given its energies by single points in our DFT code, corrected for its size, and set against HSE06's band edges", "program": "VASP 6.6.1 for the supercells' structures, with our DFT code for their energies, our DFT code for the band edges and the permittivity, and pydefect 0.10.1 for the correction", "known_error": "Twenty donors' levels were 0.15 eV from measured ones on average, but the seven deeper than 0.1 eV were 0.4 off and the worst 1.4; formation energies were 0.5 eV off for Schottky and Frenkel pairs, nearly all in halides, and a like calculation of neutral oxygen vacancies was 0.8 eV off. All those tests but the oxygen vacancies' had VASP's energies for the supercells, and not our DFT code's. The cells weren't relaxed again in our DFT code, which would usually change the energies only slightly."}, "notes": ["Charges from +1 to −1 were calculated, in a supercell of 96 atoms whose images lie 10.2 Å apart. There, at one mean-value k-point, away from Γ, VASP relaxed nine defect structures with PBEsol, and then, with r²SCAN, the best at each charge that the defect held. A relaxation stops, often at its first step in the second functional, once it is predicted to gain under 4 meV more in the first or 8 meV in the second, and that gain is counted. One that runs out of steps may have up to 50 meV left. The size correction (after Kumagai and Oba) uses a static permittivity of 8.2 to 11.4 by axis.", "The remaining notes are on the crystal's structure and ground state.", "r²SCAN puts Cu's and Ag's filled d levels too high, so such a compound's gap is typically 0.8 to 1.5 eV too narrow, and can close."], "caution": "Some of these results are doubtful; see the notes after them.", "values": {"host_band_gap_eV": 2.42, "stable_charges": [1, 0], "further_charges_may_be_stable": true, "transition_levels": [{"charges": "+1/0", "above_valence_band_eV": 2.37, "below_conduction_band_eV": 0.06, "kind": "shallow donor"}], "formation_energy_with_fermi_level_at_valence_band_top_eV": {"+1": -0.02, "0": 2.35}, "formation_energy_with_fermi_level_in_mid_gap_eV": 1.2, "growth_for_these_energies": {"chemical_potentials_from_elements_at_0_K_eV": {"Si": -7.28, "Al": -6.89}, "in_equilibrium_with": ["the phases into which the crystal would decompose, in its place", "elemental Ag", "solid AgAlO₂ from the Materials Project", "solid Al₂O₃ from the Materials Project", "solid Al₂SiO₅ from the Materials Project"]}}, "structure": {"cell": {"a": 2.931, "c": 12.349}, "sites": [["Ag", "2d", "1/3", "2/3", 0.253], ["Ga", "1a", 0, 0, 0], ["Al", "1b", 0, 0, 0.5], ["O", "2d", "1/3", "2/3", 0.0827], ["O", "2d", "1/3", "2/3", 0.4238]], "relaxed_in": "r²SCAN", "starting_structure": "a calculated one from the Open Quantum Materials Database"}, "ground_state": {"method": "r²SCAN", "program": "our DFT code", "energy_above_hull_meV_per_atom": 8, "magnetic_order": "none"}, "notes_on_the_results": {"notes": ["Aligned by the mean electrostatic potential, HSE06's valence-band top lies 0.69 eV below r²SCAN's, and its conduction-band bottom 0.24 eV above r²SCAN's, whose gap is 1.49 eV with the supercell's settings. Unless it is said below, a deep level stays put while those edges move, so its depth changes by that edge's shift.", "The formation energies and levels are from single points in our DFT code with r²SCAN, at the same k-point, on the structures that VASP relaxed: the perfect cell's and the defect's at a charge of +1. The elements' energies are our DFT code's too, as the chemical potentials are. The structures, the spins, the orbitals that decide which states count and the band masses are VASP's. So are r²SCAN's own gap and band edges above.", "The level (+1/0) is shallow: no deeper state of its electron was found by a search that began in PBEsol, and a hydrogen-like model with a calculated band mass of 0.42 free-electron masses binds it by roughly 0.055 eV.", "At a charge of +1, it has 6 O at 1.83 Å, where Al had 6 O at 1.94 Å.", "By these energies the crystal can't form from O₂ at 1000 K and 1 bar (−1.10 eV for O), so, of the growths that its competing phases allow, the one that needs the least of that gas is taken, whether or not it is the best. These energies put the crystal 8 meV per atom above its competing phases of other formulas, which is within the functional's error, so it is taken as level with them, which narrows the chemical potentials' range or fixes them.", "At a charge of −1 the extra electrons spread widely from each of the search's usual starting structures that settled in PBEsol, whose conduction band lies too low. So three distorted starting structures were relaxed again at a k-point where that band lies 0.68 eV higher. None gave a settled structure with those electrons localised in the gap. A DX centre isn't ruled out.", "With the Fermi level less than 0.02 eV above the valence-band top its energy is below zero, so it would form until it had pushed the Fermi level back.", "Only the nearest neighbours are listed, so longer bonds may be left out. HSE06 often makes so wide a gap too narrow, by a few tenths of an eV or, in the widest, by over 2 eV, so levels may lie further from one edge or both than is given, and one just inside the true gap may be missed. The edges' error also passes into the formation energies of charged states, and of those with a shallow or localised carrier."]}, "run_times": {"this_property": ["Our DFT code, r²SCAN single point, 3 runs: from 5 s (8 atoms, 128 k-points) to 3.4 min (96 atoms, 1 k-point, charged cell) on 4 vCPUs, summing to 5.0 min.", "Our DFT code, HSE06 single point with band energies (8 atoms, 225 k-points, bands at 3 k-points): 62 s on 16 vCPUs (AMD EPYC).", "Our DFT code, r²SCAN single point with band energies (8 atoms, 225 k-points, bands at 4 k-points): 7 s on 4 vCPUs (AMD EPYC).", "Our DFT code, r²SCAN DFPT Γ-point phonons, permittivity and Born charges with their ground state (8 atoms, 225 k-points, further k-points of its own for the field's response): 18 s on 16 vCPUs (AMD EPYC).", "pydefect, finite-size charge corrections, 8 runs: 2 to 3 s each on 4 vCPUs, summing to 18 s.", "Its runs, timed or not, include those on the perfect crystal, and any on an element, but not those behind its hull of competing phases."]}}